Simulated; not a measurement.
{"material": "amorphous P₀.₈La₀.₂O₂.₃ on monolayer MoS₂", "family": "amorphous insulators on monolayer channels", "design": {"channel": "MoS2", "host": "P", "guest": "La", "share": 0.2, "nitrogen": 0}, "what": "one periodic stack of amorphous P₀.₈La₀.₂O₂.₃ and monolayer MoS₂, with two interfaces", "formula": "La7Mo12H8O87P29S24", "method": "A stack is periodic, with one perfect trigonal prismatic sheet of 12 formula units between the two faces of a film of the insulator. The film was melted and quenched alone by the learned potential PET-MAD, with every mass set to 25 u, and four hydrogens on each face, which extra anions balance (two H₂O in an oxide). Restraints kept it within 21 Å, the anions apart, and each hydrogen on an anion near its face. That potential, with D3's dispersion, laid the sheet on the film and set the stack's height. Then r²SCAN+rVV10 relaxed its atoms for up to about eight steps at Γ, and r²SCAN at one other k-point lined up the sheet and the film's middle by the potentials at their atoms. The insulator's edges are medians over 6 cells of the glass alone, which PET-MAD quenched and r²SCAN relaxed. They are from PBE0 with 1/ε∞ of exact exchange, in one snapshot of PET-MAD's zero-point and 300 K vibrations. The sheet is cut from the 2H crystal, as r²SCAN+rVV10 relaxes that. Its edges are the free sheet's in HSE06, each moved as spin–orbit coupling moves r²SCAN's. The code is our DFT code, but for the crystal, the spin–orbit shifts and the glass's ε∞, which are VASP's.", "check_against_measurements": {"summary": "This method failed its check, against 20 barriers for holes by photoemission on MoS₂ and WS₂ of one or more layers. A change of insulator was 1.31 eV off (root mean square), where 0.5 was allowed and predicting no change gives 1.28. The values were 1.0 eV off, and the worst, one each of TiO₂ and ZnO, 2.5 eV. Three changes of channel on silica were 0.95 eV off, against 0.57. Six conduction edges by internal photoemission were from 0.4 eV too low to 1.4 eV too high. These figures are from before hydrogen was tethered to the anions in the melt. The channel's gap, which the barrier for electrons subtracts, is unchecked, as are the density, the permittivity and the bonds.", "properties": {}}, "caveats": ["The barriers rest on the dipoles of the film's faces, which the potential and the assumed amount of hydrogen set, and the standard errors leave that out. The potential feels no long-range field, and nothing keeps a film unpolarised. So a stack's barriers are for the film's middle, between faces whose own can differ by 2 eV. An insulator that is grown on a sheet may meet it quite differently, and its screening of the sheet's gap isn't included.", "A stack has a gap if r²SCAN gives it over 0.3 eV at its one k-point. The others are averaged in, and the mean is unsound if they are the majority.", "By our own rule, a cell is partly crystallised if its cations' strongest Bragg peak is over half a perfect crystal's. Glassy ones have 0.15 to 0.4 of it, and some lie between.", "The hybrid's gaps of these glasses can miss those of real films by about 2 eV either way. Silica's is 9.9 eV against a measured 8.9 (Afanas'ev and Stesmans, 2000).", "The quick quench leaves defects in some films, such as molecules of water, or silicon with under four anions."], "this_stack": {"electron_barrier_ev": 3.501, "hole_barrier_ev": 3.44, "r2scan_gap_at_one_k_point_ev": 2.117}, "mean_of_all_stacks": {"electron_barrier_ev": 3.267, "hole_barrier_ev": 3.674, "percent_with_a_gap": 68.75}, "partly_crystallised": false, "strongest_bragg_peak_of_the_cations": 0.245, "closest_pair_across_without_hydrogen": {"atoms": "S–O", "angstrom": 2.83}, "hydrogens_on_no_anion": 0, "oxygens_with_two_or_more_hydrogens": 1, "quench_ps": 14.4, "structure_from_learned_potential": {"lattice_angstrom": [[11.0, 0.0, 0.0], [-5.5, 9.526, 0.0], [0.0, 0.0, 27.589]], "sites_fractional": [["Mo", 0.1587, 0.6756, 0.0563], ["S", 0.8255, 0.3418, 0.9998], ["S", 0.8241, 0.341, 0.1123], ["Mo", 0.324, 0.0081, 0.0554], ["S", 0.9909, 0.6756, 0.001], ["S", 0.9914, 0.6757, 0.1122], ["Mo", 0.1578, 0.1742, 0.056], ["S", 0.8247, 0.8417, 0.9995], ["S", 0.8235, 0.8415, 0.1122], ["Mo", 0.325, 0.5079, 0.0558], ["S", 0.9916, 0.1753, 0.9998], ["S", 0.9912, 0.1747, 0.1124], ["Mo", 0.491, 0.8407, 0.0557], ["S", 0.1576, 0.5093, 0.0002], ["S", 0.1591, 0.5091, 0.1126], ["Mo", 0.4913, 0.341, 0.0556], ["S", 0.1567, 0.0079, 0.9994], ["S", 0.1584, 0.0084, 0.1124], ["Mo", 0.6581, 0.6749, 0.0555], ["S", 0.324, 0.3405, 0.9998], ["S", 0.325, 0.3414, 0.1122], ["Mo", 0.8243, 0.0077, 0.0559], ["S", 0.4913, 0.674, 0.9991], ["S", 0.492, 0.6742, 0.1117], ["Mo", 0.6578, 0.1743, 0.0556], ["S", 0.3241, 0.8409, 0.9992], ["S", 0.3244, 0.8431, 0.1118], ["Mo", 0.8237, 0.5075, 0.0561], ["S", 0.4915, 0.1748, 0.999], ["S", 0.4914, 0.1747, 0.1116], ["Mo", 0.9906, 0.8428, 0.0562], ["S", 0.6583, 0.508, 0.9994], ["S", 0.6575, 0.5085, 0.1121], ["Mo", 0.9917, 0.3418, 0.0562], ["S", 0.6582, 0.008, 0.9995], ["S", 0.6573, 0.0079, 0.1122], ["O", 0.6348, 0.2622, 0.4715], ["O", 0.4351, 0.797, 0.7412], ["O", 0.0118, 0.9393, 0.2691], ["O", 0.0397, 0.2595, 0.6464], ["O", 0.4, 0.3889, 0.8882], ["P", 0.9303, 0.3096, 0.6332], ["O", 0.9921, 0.8934, 0.8642], ["La", 0.0368, 0.6633, 0.4645], ["O", 0.0931, 0.4685, 0.2981], ["O", 0.0305, 0.7385, 0.8065], ["O", 0.5211, 0.1739, 0.3075], ["P", 0.902, 0.9315, 0.3065], ["O", 0.9839, 0.9633, 0.3558], ["P", 0.9505, 0.8127, 0.7027], ["O", 0.3595, 0.7415, 0.2856], ["P", 0.6694, 0.394, 0.5055], ["P", 0.6166, 0.879, 0.8339], ["La", 0.452, 0.3341, 0.3591], ["O", 0.6927, 0.4513, 0.3666], ["P", 0.4611, 0.3169, 0.686], ["O", 0.588, 0.3067, 0.6723], ["P", 0.4541, 0.0679, 0.2678], ["O", 0.1157, 0.9257, 0.6892], ["P", 0.0375, 0.1076, 0.3888], ["P", 0.6078, 0.1077, 0.4835], ["O", 0.5411, 0.5615, 0.3094], ["O", 0.4301, 0.1013, 0.2191], ["P", 0.0726, 0.3358, 0.7011], ["O", 0.6716, 0.0673, 0.4434], ["O", 0.3139, 0.3002, 0.539], ["P", 0.709, 0.5251, 0.8183], ["O", 0.4097, 0.8857, 0.5895], ["La", 0.4663, 0.5189, 0.5794], ["O", 0.6076, 0.7998, 0.3541], ["O", 0.1506, 0.196, 0.8652], ["O", 0.4101, 0.1246, 0.4013], ["O", 0.5218, 0.0094, 0.684], ["O", 0.3137, 0.9416, 0.7392], ["P", 0.825, 0.4434, 0.3611], ["O", 0.5825, 0.449, 0.4755], ["O", 0.2739, 0.4131, 0.8146], ["O", 0.4828, 0.7446, 0.8337], ["O", 0.967, 0.3944, 0.6833], ["O", 0.2275, 0.4581, 0.574], ["O", 0.9263, 0.1455, 0.3856], ["O", 0.8994, 0.5356, 0.3115], ["O", 0.1862, 0.2051, 0.375], ["P", 0.0509, 0.5734, 0.2935], ["O", 0.6198, 0.3879, 0.843], ["P", 0.2641, 0.1496, 0.5322], ["O", 0.8603, 0.1907, 0.846], ["O", 0.1499, 0.7102, 0.3297], ["O", 0.8188, 0.5095, 0.7839], ["O", 0.1131, 0.5534, 0.5166], ["P", 0.3357, 0.0376, 0.4449], ["O", 0.9178, 0.8695, 0.7468], ["O", 0.822, 0.4939, 0.5025], ["O", 0.3061, 0.1395, 0.477], ["O", 0.6032, 0.3498, 0.5546], ["O", 0.5946, 0.7789, 0.2628], ["O", 0.6438, 0.1014, 0.5346], ["O", 0.6574, 0.968, 0.8857], ["O", 0.7019, 0.7097, 0.4581], ["La", 0.9867, 0.064, 0.8037], ["O", 0.008, 0.2251, 0.7387], ["P", 0.4867, 0.8263, 0.2486], ["O", 0.4102, 0.3696, 0.6443], ["O", 0.7832, 0.203, 0.6258], ["O", 0.9739, 0.6808, 0.7199], ["O", 0.0637, 0.6412, 0.2431], ["O", 0.4472, 0.8061, 0.1981], ["P", 0.3073, 0.8195, 0.3222], ["O", 0.0551, 0.7087, 0.8922], ["P", 0.2554, 0.3505, 0.8649], ["P", 0.707, 0.1126, 0.8558], ["O", 0.03, 0.0415, 0.4414], ["P", 0.9735, 0.7529, 0.8572], ["O", 0.7096, 0.7045, 0.5497], ["P", 0.5493, 0.5699, 0.459], ["P", 0.3412, 0.7566, 0.6196], ["O", 0.815, 0.6318, 0.8595], ["O", 0.8398, 0.939, 0.5049], ["P", 0.9878, 0.0749, 0.4936], ["O", 0.2913, 0.7886, 0.6702], ["O", 0.6165, 0.0178, 0.81], ["P", 0.9779, 0.6116, 0.7684], ["O", 0.2073, 0.8976, 0.4387], ["P", 0.136, 0.5181, 0.5665], ["O", 0.9832, 0.4149, 0.5896], ["O", 0.8656, 0.7694, 0.6589], ["O", 0.064, 0.5459, 0.7692], ["O", 0.3977, 0.8739, 0.365], ["O", 0.8369, 0.0186, 0.2974], ["O", 0.7861, 0.7684, 0.3072], ["P", 0.6194, 0.7166, 0.3139], ["La", 0.4222, 0.5731, 0.7609], ["O", 0.3379, 0.143, 0.6869], ["O", 0.22, 0.4504, 0.7056], ["La", 0.6849, 0.0597, 0.359], ["O", 0.6404, 0.1907, 0.879], ["P", 0.4056, 0.8882, 0.7096], ["O", 0.6392, 0.5926, 0.7934], ["O", 0.3105, 0.0754, 0.5658], ["O", 0.7455, 0.8817, 0.8156], ["O", 0.307, 0.9374, 0.2896], ["O", 0.9844, 0.2043, 0.4977], ["O", 0.1861, 0.6539, 0.5993], ["O", 0.4407, 0.0121, 0.4773], ["O", 0.4597, 0.5854, 0.4957], ["O", 0.0939, 0.0588, 0.5283], ["P", 0.2398, 0.028, 0.723], ["O", 0.2076, 0.4301, 0.9013], ["P", 0.797, 0.7762, 0.5068], ["O", 0.4566, 0.3797, 0.7336], ["O", 0.4218, 0.6816, 0.6275], ["O", 0.5494, 0.9845, 0.2687], ["O", 0.7976, 0.2975, 0.3516], ["O", 0.4923, 0.5269, 0.409], ["O", 0.9333, 0.5219, 0.3999], ["O", 0.932, 0.7783, 0.4979], ["O", 0.8427, 0.6616, 0.2199], ["La", 0.5373, 0.1333, 0.6082], ["O", 0.1991, 0.0776, 0.7663], ["H", 0.7797, 0.6219, 0.2471], ["H", 0.9812, 0.6493, 0.2326], ["H", 0.971, 0.8893, 0.239], ["H", 0.79, 0.6113, 0.1914], ["H", 0.1115, 0.4057, 0.8954], ["H", 0.4674, 0.3759, 0.8685], ["H", 0.6412, 0.2759, 0.8625], ["H", 0.0327, 0.705, 0.9269]]}, "structure_after_r2scan": {"lattice_angstrom": [[11.0, 0.0, 0.0], [-5.5, 9.526, 0.0], [0.0, 0.0, 27.589]], "sites_fractional": [["Mo", 0.1661, 0.7071, 0.0552], ["S", 0.8312, 0.3729, 0.9982], ["S", 0.8306, 0.3726, 0.1117], ["Mo", 0.3309, 0.04, 0.0546], ["S", 0.998, 0.7073, 0.9999], ["S", 0.9984, 0.707, 0.1113], ["Mo", 0.1643, 0.2064, 0.055], ["S", 0.832, 0.8745, 0.9979], ["S", 0.8302, 0.8731, 0.1114], ["Mo", 0.3312, 0.5394, 0.0546], ["S", 0.9977, 0.2069, 0.9984], ["S", 0.9974, 0.2064, 0.1116], ["Mo", 0.4977, 0.8727, 0.0546], ["S", 0.1643, 0.5404, 0.9985], ["S", 0.1658, 0.5402, 0.1118], ["Mo", 0.4975, 0.3728, 0.0548], ["S", 0.1642, 0.0404, 0.9981], ["S", 0.1651, 0.0403, 0.1118], ["Mo", 0.6651, 0.7065, 0.054], ["S", 0.3307, 0.3723, 0.9987], ["S", 0.3311, 0.3731, 0.1116], ["Mo", 0.8306, 0.04, 0.0549], ["S", 0.4977, 0.706, 0.9975], ["S", 0.4993, 0.7054, 0.1102], ["Mo", 0.6641, 0.2064, 0.0548], ["S", 0.3312, 0.8731, 0.998], ["S", 0.332, 0.8745, 0.1112], ["Mo", 0.8304, 0.5386, 0.055], ["S", 0.4975, 0.2066, 0.9979], ["S", 0.4975, 0.2065, 0.1111], ["Mo", 0.9981, 0.875, 0.0551], ["S", 0.6643, 0.5386, 0.9979], ["S", 0.6646, 0.5404, 0.1114], ["Mo", 0.9979, 0.3736, 0.0551], ["S", 0.6643, 0.0402, 0.9983], ["S", 0.6633, 0.0391, 0.1115], ["O", 0.6177, 0.2573, 0.4725], ["O", 0.4445, 0.7946, 0.7455], ["O", 0.0036, 0.928, 0.2682], ["O", 0.044, 0.2525, 0.6465], ["O", 0.388, 0.3531, 0.8892], ["P", 0.9305, 0.2969, 0.6338], ["O", 0.9724, 0.87, 0.8602], ["La", 0.0329, 0.6571, 0.4643], ["O", 0.093, 0.4622, 0.301], ["O", 0.0281, 0.7168, 0.8069], ["O", 0.5191, 0.167, 0.3061], ["P", 0.8974, 0.9243, 0.3059], ["O", 0.9789, 0.957, 0.3554], ["P", 0.9567, 0.7942, 0.7025], ["O", 0.3586, 0.7364, 0.2863], ["P", 0.6657, 0.3873, 0.5088], ["P", 0.6045, 0.8647, 0.8333], ["La", 0.4436, 0.3295, 0.3565], ["O", 0.6865, 0.4475, 0.3606], ["P", 0.4626, 0.3076, 0.6852], ["O", 0.5883, 0.2954, 0.6716], ["P", 0.4528, 0.0624, 0.2659], ["O", 0.1217, 0.9108, 0.6908], ["P", 0.0326, 0.1013, 0.3885], ["P", 0.5982, 0.1035, 0.4813], ["O", 0.5315, 0.5576, 0.3099], ["O", 0.4302, 0.0974, 0.2172], ["P", 0.0756, 0.3287, 0.7017], ["O", 0.6686, 0.0746, 0.4404], ["O", 0.3132, 0.2923, 0.5388], ["P", 0.7048, 0.5031, 0.8226], ["O", 0.3993, 0.8705, 0.593], ["La", 0.4643, 0.5104, 0.5788], ["O", 0.6013, 0.7971, 0.3529], ["O", 0.1345, 0.1805, 0.8633], ["O", 0.4013, 0.121, 0.3986], ["O", 0.5244, 0.0005, 0.6856], ["O", 0.3204, 0.9366, 0.7423], ["P", 0.8205, 0.4424, 0.358], ["O", 0.5722, 0.4497, 0.4888], ["O", 0.2798, 0.4001, 0.8153], ["O", 0.4731, 0.7294, 0.8385], ["O", 0.9647, 0.3814, 0.6838], ["O", 0.2263, 0.4528, 0.5718], ["O", 0.9228, 0.1409, 0.3854], ["O", 0.8997, 0.5328, 0.3084], ["O", 0.1815, 0.1985, 0.3745], ["P", 0.0521, 0.5671, 0.2933], ["O", 0.6214, 0.3627, 0.8456], ["P", 0.2626, 0.1419, 0.5311], ["O", 0.8525, 0.1755, 0.8414], ["O", 0.148, 0.7065, 0.3288], ["O", 0.8068, 0.4996, 0.7814], ["O", 0.1117, 0.5615, 0.5212], ["P", 0.3277, 0.0321, 0.442], ["O", 0.9169, 0.8462, 0.7464], ["O", 0.8167, 0.4863, 0.5004], ["O", 0.3009, 0.1338, 0.4752], ["O", 0.6127, 0.3401, 0.5591], ["O", 0.5907, 0.7731, 0.2614], ["O", 0.6322, 0.0898, 0.532], ["O", 0.6691, 0.9519, 0.8852], ["O", 0.7041, 0.7015, 0.4597], ["La", 0.9736, 0.0446, 0.8014], ["O", 0.013, 0.2154, 0.7384], ["P", 0.4816, 0.8192, 0.2475], ["O", 0.409, 0.3558, 0.6429], ["O", 0.785, 0.1876, 0.6253], ["O", 0.981, 0.6633, 0.72], ["O", 0.0714, 0.6313, 0.2419], ["O", 0.4363, 0.7975, 0.1977], ["P", 0.3054, 0.8164, 0.3214], ["O", 0.0662, 0.7139, 0.893], ["P", 0.2498, 0.3313, 0.8649], ["P", 0.7048, 0.0969, 0.8582], ["O", 0.0259, 0.0346, 0.4408], ["P", 0.9716, 0.7364, 0.8569], ["O", 0.7081, 0.7025, 0.5513], ["P", 0.5483, 0.5662, 0.4621], ["P", 0.3386, 0.7431, 0.624], ["O", 0.8205, 0.6035, 0.8625], ["O", 0.8385, 0.9338, 0.505], ["P", 0.9858, 0.0698, 0.4932], ["O", 0.2949, 0.7754, 0.6755], ["O", 0.5941, 0.0042, 0.8163], ["P", 0.9696, 0.5891, 0.769], ["O", 0.1981, 0.8929, 0.4355], ["P", 0.1333, 0.5127, 0.5691], ["O", 0.9806, 0.4028, 0.5901], ["O", 0.8768, 0.7534, 0.6577], ["O", 0.0445, 0.5119, 0.7721], ["O", 0.3944, 0.8738, 0.3643], ["O", 0.8345, 0.0135, 0.2969], ["O", 0.779, 0.7614, 0.3075], ["P", 0.6133, 0.7127, 0.3133], ["La", 0.4285, 0.566, 0.7635], ["O", 0.3381, 0.1336, 0.6887], ["O", 0.2215, 0.446, 0.7065], ["La", 0.6842, 0.0597, 0.3568], ["O", 0.6501, 0.1762, 0.8882], ["P", 0.4113, 0.8816, 0.713], ["O", 0.6289, 0.5728, 0.8041], ["O", 0.3107, 0.0662, 0.5632], ["O", 0.7226, 0.8687, 0.8053], ["O", 0.305, 0.9312, 0.287], ["O", 0.982, 0.1992, 0.4966], ["O", 0.1809, 0.6368, 0.607], ["O", 0.4324, 0.0036, 0.4733], ["O", 0.4575, 0.5933, 0.4947], ["O", 0.0922, 0.0541, 0.5278], ["P", 0.2419, 0.0177, 0.725], ["O", 0.2112, 0.4174, 0.9018], ["P", 0.7975, 0.7715, 0.5086], ["O", 0.4635, 0.3769, 0.732], ["O", 0.4225, 0.6706, 0.6295], ["O", 0.547, 0.9782, 0.2671], ["O", 0.7972, 0.2975, 0.3497], ["O", 0.4982, 0.5119, 0.4122], ["O", 0.9245, 0.5239, 0.3976], ["O", 0.9329, 0.7735, 0.5009], ["O", 0.8616, 0.6793, 0.2192], ["La", 0.5373, 0.1198, 0.6089], ["O", 0.1957, 0.0649, 0.7675], ["H", 0.7928, 0.625, 0.2438], ["H", 0.9965, 0.6497, 0.2305], ["H", 0.9609, 0.8574, 0.2424], ["H", 0.8151, 0.6449, 0.1882], ["H", 0.1204, 0.4067, 0.8946], ["H", 0.4552, 0.3425, 0.8689], ["H", 0.6456, 0.2572, 0.8711], ["H", 0.0476, 0.7212, 0.9276]]}, "definitions": "The barrier for holes is the channel's valence edge less the insulator's, and that for electrons is the insulator's conduction edge less the channel's. By our own rule, the glass's valence edge passes over one filled level for every 20 anions, which in oxides usually puts it 0.2 to 0.7 eV under the highest, and with nitrogen can put it further. Its conduction edge passes over up to as many empty levels that are spread over fewer than ten atoms.", "run_times": ["r²SCAN and HSE06 on the channel in our DFT code, 2 runs (3 to 12 atoms): 8 to 30 s each on 16 vCPUs (AMD EPYC, Intel Xeon).", "melt, quench and vibrations of the glass with PET-MAD, 6 runs (99 atoms): 812 to 2,364 s each on 4 vCPUs (AMD EPYC, Intel Xeon).", "r²SCAN relaxation of the glass in our DFT code, 6 runs (99 atoms): 220 to 445 s each on 16 vCPUs (AMD EPYC).", "levels of the glass in our DFT code, once with HSE06 and twice with dielectric-dependent PBE0, 6 runs (99 atoms): 234 to 857 s each on 16 vCPUs (AMD EPYC, Intel Xeon).", "melt and quench of the film with PET-MAD, 16 runs (131 atoms): 2,027 to 2,880 s each on 4 vCPUs (AMD EPYC).", "relaxation of the sheet on the film with PET-MAD and D3, 16 runs (167 atoms): 329 to 934 s each on 4 vCPUs (AMD EPYC).", "r²SCAN+rVV10 relaxation of the stack in our DFT code, 16 runs (167 atoms): 73 to 300 s each on 16 vCPUs (AMD EPYC, Intel Xeon)."]}